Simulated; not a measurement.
{"subject": "Segregation of F to the coincidence interface of Cu(111) with Ta-terminated WC-type TaN(0001)", "series": ["Guests at the coincidence interface of Cu(111) with Ta-terminated WC-type TaN(0001), in which the guest changes", "F at the interfaces of Cu (fcc), in which the other material or the faces that meet changes"], "method": "Plane-wave PAW r²SCAN, at a cutoff of 570 eV, with no spin–orbit coupling, zero-point energy or entropy. The periodic cell has 147 sites and one guest for every 0.66 nm² of the interface, 8.8 Å from its images. Its size is fixed, and its second interface, whose atoms are held, is 14.7 Å away across the Cu. The learned potential PET-MAD proposed forms at the interface from 48 starts. r²SCAN relaxed 8 of those forms, mostly the likeliest to be lowest. The perfect crystal, in a cell of 108 sites, was searched likewise. The starts had the guest both on sites and in holes, and an atom that it replaces goes to the perfect crystal. One of the forms at the interface came instead from our search for this guest's hops. A guest beside a vacancy wasn't tried, and a large one may lie lower there. Nor was it tried on the sites of the TaN or inside that, where it may lie lower. Relaxations ran to 0.015 eV/Å, looser than the program's default, on 6 k-points with a Gaussian smearing of 0.25 eV. Each energy is a single point on 33 k-points, at a smearing of 0.15 eV, with a search for lower electronic states, extrapolated to no smearing. In those the program solves a few k-points and interpolates to the rest, which isn't its default, and the search's trials take a coarser mesh. The other cells' meshes are about as dense. The other methods are such single points on r²SCAN's lowest structures, scaled to their own volume of Cu: PBEsol (510 eV, lengths × 0.9964) and RPBE (510 eV, lengths × 1.0269). Neighbours are an element's atoms up to 1.25 times as far as its nearest. A segregation energy is a form's energy less that of the guest's lowest form in the perfect crystal, so a negative one means that the interface binds it. Whether the guest would dissolve or precipitate isn't tested.", "known_errors": "In our tests on 6 cases at interfaces, twice the area moved the lowest segregation energy by 0.04 eV on average (8% of the mean size, and at most 0.11 eV), and the change in the work of separation by 0.07 eV on average (8% of the mean size, and at most 0.18 eV). Harder searches on other potentials found a form over 0.05 eV lower, in the bulk or at the interface, in none of 20 random cases, and on the faces in 4 of 20. None of those tests had a compound wire or SiO2. ", "lab_check": "Too few measurements could be compared to pass or fail our segregation energies at interfaces. Against the only one, a loosely measured enthalpy at Al's interface with Al₂O₃, r²SCAN bound the guest too weakly, by 57% of the measured size.", "clean_interface": {"method": "r²SCAN", "surface_cells_of_wire_and_partner": [4, 3], "angle_between_their_shortest_lattice_vectors_deg": 30.0, "wire_strain_percent": 0, "partner_principal_strains_percent": [-0.6, -0.6], "wire_thickness_A": 14.7, "partner_thickness_A": 11.0, "wire_atoms_in_a_full_layer": 12, "wire_atoms_added_at_the_interface": 0, "wires_outer_layers": [{"atoms": 12, "spacing_from_the_partners_first_layer_A": 2.31}], "pairs_across_the_interface": {"Cu-N": {"shortest_A": 3.84}, "Cu-Ta": {"shortest_A": 2.54, "within_3.62_A": {"pairs_per_nm2": 54.2, "mean_A": 2.9}}}, "work_of_separation_J_m2": 3.86, "work_of_parting_one_layer_within_the_wire_J_m2": 3.1, "found_by": "learned potentials' searches over translations and the number of the wire's atoms, with the lowest forms relaxed in r²SCAN. The orientation and termination were chosen, and the interface was kept sharp."}, "in_the_perfect_crystal": [{"form": "in place of Cu", "r²SCAN": {"site_without_the_guest": {"neighbours": "12 Cu at a mean 2.53 Å", "Voronoi_volume_A3": 11.4}, "guest_off_that_site_A": 0.41, "guest_to_neighbours_A": {"Cu": [2.27, 2.3, 2.31, 2.34, 2.56, 2.56, 2.62, 2.62, 2.81, 2.83, 2.84]}, "guest_Voronoi_volume_A3": 11.7, "largest_move_of_the_host_A": 0.05, "guest_Bader_charge_e": -0.75}}, {"form": "interstitial", "r²SCAN": {"nearest_site_of_the_clean_cell_A": 1.54, "guest_to_neighbours_A": {"Cu": [1.92, 1.92, 1.93, 1.93]}, "guest_Voronoi_volume_A3": 9.8, "largest_move_of_the_host_A": 0.38, "guest_Bader_charge_e": -0.76, "above_the_lowest_eV": 0.9}}], "at_the_interface": [{"form": "in place of Cu, on the plane (the roomiest site)", "such_places_per_nm2": 13.55, "r²SCAN": {"site_without_the_guest": {"neighbours": "9 Cu at a mean 2.54 Å and 3 Ta at a mean 2.93 Å", "Voronoi_volume_A3": 12.6}, "guest_off_that_site_A": 1.19, "guest_to_neighbours_A": {"Ta": [2.06, 2.19, 2.2], "Cu": [2.22, 2.69, 2.72], "N": [2.72]}, "guest_Voronoi_volume_A3": 12.8, "largest_move_of_the_host_A": 0.16, "guest_Bader_charge_e": -0.8, "segregation_energy_eV": -1.12}}, {"form": "in place of Cu, 0.3 Å from the plane", "such_places_per_nm2": 4.52, "r²SCAN": {"site_without_the_guest": {"neighbours": "9 Cu at a mean 2.54 Å and 3 Ta at a mean 2.82 Å", "Voronoi_volume_A3": 12.3}, "guest_off_that_site_A": 0.86, "guest_to_neighbours_A": {"Ta": [2.2, 2.2, 2.2], "Cu": [2.54, 2.54, 2.54, 2.87, 2.88, 2.88]}, "guest_Voronoi_volume_A3": 12.4, "largest_move_of_the_host_A": 0.05, "guest_Bader_charge_e": -0.82, "segregation_energy_eV": -0.57}}, {"form": "interstitial, on the plane", "such_places_per_nm2": 13.55, "r²SCAN": {"nearest_site_of_the_clean_cell_A": 1.39, "guest_to_neighbours_A": {"Cu": [2.06, 2.22, 2.56], "Ta": [2.09, 2.09, 2.12], "N": [2.59]}, "guest_Voronoi_volume_A3": 10.2, "largest_move_of_the_host_A": 0.78, "guest_Bader_charge_e": -0.82, "segregation_energy_eV": -0.45}}, {"form": "interstitial, 0.4 Å from the plane, towards the TaN", "such_places_per_nm2": 4.52, "r²SCAN": {"nearest_site_of_the_clean_cell_A": 1.85, "guest_to_neighbours_A": {"Ta": [2.05, 2.05, 2.05], "Cu": [2.4, 2.4, 2.41], "N": [2.76, 2.76, 2.76]}, "guest_Voronoi_volume_A3": 10.7, "largest_move_of_the_host_A": 0.26, "guest_Bader_charge_e": -0.84, "segregation_energy_eV": -0.21}}, {"form": "interstitial, 0.4 Å from the plane, towards the TaN", "such_places_per_nm2": 4.52, "r²SCAN": {"nearest_site_of_the_clean_cell_A": 1.85, "guest_to_neighbours_A": {"Ta": [2.05, 2.05, 2.05], "Cu": [2.4, 2.41, 2.41], "N": [2.76, 2.76, 2.76]}, "guest_Voronoi_volume_A3": 10.7, "largest_move_of_the_host_A": 0.27, "guest_Bader_charge_e": -0.84, "segregation_energy_eV": -0.18}}, {"form": "in place of Cu, 3.2 Å from the plane (the tightest site)", "such_places_per_nm2": 4.52, "r²SCAN": {"site_without_the_guest": {"neighbours": "12 Cu at a mean 2.53 Å", "Voronoi_volume_A3": 11.5}, "guest_off_that_site_A": 0.5, "guest_to_neighbours_A": {"Cu": [2.15, 2.25, 2.3, 2.33, 2.4, 2.61]}, "guest_Voronoi_volume_A3": 11.6, "largest_move_of_the_host_A": 0.11, "guest_Bader_charge_e": -0.76, "segregation_energy_eV": 0.09}}], "lowest_form": {"segregation_energy_eV": {"r²SCAN": -1.12, "PBEsol": -1.04, "RPBE": -0.98}, "agreement": "The methods agree on the sign. In r²SCAN, PBEsol and RPBE the interface binds the guest. They span 0.14 eV, or 13% of the largest."}, "cohesion": {"method": "The cell is parted between its two materials by 13 Å of vacuum, with a dipole correction, and relaxed. The change in the work of separation is the guest's energy on the faces less that in its lowest form at the interface (Rice and Wang's measure), so a positive one strengthens it and a negative one embrittles it. This is ideal brittle parting, with no plasticity, and it matters only as far as the guest gathers there. r²SCAN relaxed 6 of the potential's forms on the faces. The two materials stay joined at the cell's second interface.", "lab_check": "This sort missed its lab check, of the sign of a guest's effect on adhesion. With the guest in the lowest form that counted on either face, r²SCAN (in some cases r²SCAN+rVV10) had the right sign in 12 of 13 cases where it lowers a measured adhesion, and in 6 of 11 where it raises one (3 of 11 before we found values on oxides' faces unsound, and stopped counting them). With the guest kept on the wire's face those were 9 of 13 and 9 of 11. Most of the measurements are loose, and a bare face can be far more reactive than a real one.", "doubts": ["Some of these results are doubtful; see the notes after them."], "with_the_guest_on_the_face_of_the_wire": {"form": "added, 1.4 Å beyond the outermost plane of the face of Cu", "r²SCAN": {"guest_to_neighbours_A": {"Cu": [2.05, 2.06, 2.06]}, "largest_move_of_the_host_A": 0.1, "guest_Bader_charge_e": -0.72, "change_in_work_function_eV": 0.21, "segregation_energy_eV": -2.44}, "change_in_work_of_separation_eV_per_guest": {"r²SCAN": -1.32, "PBEsol": -1.45, "RPBE": -1.25}, "at_this_coverage": {"r²SCAN": {"J_m2": -0.32, "percent_of_the_clean_work": -8.2}}, "agreement": "The methods agree on the sign. In r²SCAN, PBEsol and RPBE it lowers the work of this parting, which isn't the easiest. They span 0.20 eV, or 14% of the largest."}, "with_the_guest_on_the_face_of_the_other_material": {"form": "added, 1.4 Å beyond the outermost plane of the face of TaN", "r²SCAN": {"guest_to_neighbours_A": {"Ta": [2.2, 2.2, 2.2], "N": [2.8]}, "largest_move_of_the_host_A": 0.04, "guest_Bader_charge_e": -0.77, "change_in_work_function_eV": -0.15, "segregation_energy_eV": -4.45}, "change_in_work_of_separation_eV_per_guest": {"r²SCAN": -3.33, "PBEsol": -3.41}, "at_this_coverage": {"r²SCAN": {"J_m2": -0.8, "percent_of_the_clean_work": -20.8}}}, "notes_on_the_results": {"doubts": ["In r²SCAN, on the faces, the cell without the guest is magnetic, which may be an artefact.", "The clean Cu parts more easily within itself, so this isn't where the joint would break, and its own atoms may also gain by staying on the other face."]}}, "structure": {"about": "The lowest form at the interface, relaxed in r²SCAN, in Å, from the guest outwards. The interface is normal to z.", "cell": [[7.585, 4.379, 0.0], [-7.585, 4.379, 0.0], [0.0, 0.0, 25.724]], "atoms": "F 0.00 0.00 0.00; Ta -0.81 -1.40 1.28; Ta 1.77 0.13 1.28; Ta -0.78 1.60 1.28; Cu 0.95 1.64 -1.15; Cu -1.85 1.63 -1.07; Cu 2.37 -0.80 -1.05; N 0.06 0.11 2.72; Cu -2.82 -0.77 -1.06; Cu 0.75 -2.85 -1.07; Cu 0.92 0.07 -3.09; Cu -1.61 -2.79 -1.02; Cu -1.61 0.10 -3.08; Ta 1.77 -2.82 1.25; Ta -3.33 0.13 1.26; Ta 1.73 3.01 1.25; Cu -0.29 3.61 -1.06; Cu -0.38 -2.07 -3.13; Cu 3.28 1.54 -1.07; Cu -0.39 2.25 -3.15; N 0.05 -2.80 2.72; N -2.46 -1.35 2.72; N 2.59 -1.34 2.73; N -2.46 1.58 2.73; N 2.60 1.57 2.72; N 0.05 3.04 2.72; Cu 2.14 -2.13 -3.12; Ta -0.78 -1.35 4.16; Cu 2.16 2.31 -3.18; Ta 1.74 0.11 4.16; Ta -0.79 1.57 4.16; Cu -4.18 1.50 -1.02; Ta 4.26 -1.37 1.25; Cu 3.43 0.10 -3.14; Ta 4.30 1.57 1.26; Cu -2.89 -2.12 -3.13; Cu -2.93 2.33 -3.14; Cu 4.81 -0.44 -1.05; Cu -4.11 0.10 -3.15; Cu -0.36 0.82 -5.18; Ta 1.74 -2.81 4.15; Ta -3.31 0.11 4.15; Ta 1.74 3.03 4.15; Cu 0.90 -1.36 -5.19; Cu -5.34 -0.52 -1.08; Cu -1.63 -1.35 -5.18; N 0.06 0.11 5.60; Cu 2.17 0.82 -5.20; N -5.00 0.10 2.73; N 5.11 0.11 2.73; Cu -2.88 0.84 -5.20; Cu 0.89 3.02 -5.22; Ta 4.27 -1.35 4.16; Ta 4.27 1.57 4.16; Cu -1.63 3.02 -5.20; N 0.06 -2.81 5.60; N -2.47 -1.35 5.60; Cu -0.36 -3.54 -5.21; N 2.59 -1.35 5.60; N -2.47 1.57 5.60; N 2.59 1.57 5.60; N 0.06 3.03 5.60; Cu 3.42 -1.37 -5.20; Cu 6.00 0.11 -3.14; Cu -4.15 -1.36 -5.21; Ta 6.79 0.14 1.26; Cu 4.69 0.82 -5.20; Ta -0.79 -1.35 7.05; Ta 1.74 0.11 7.05; Ta -0.79 1.57 7.05; Cu -0.36 -0.63 -7.25; Cu -6.68 0.09 -3.14; Cu 0.90 1.56 -7.26; N -5.00 0.11 5.60; Cu -5.41 0.82 -5.20; N 5.11 0.11 5.60; Cu -1.62 1.56 -7.26; Cu 2.16 -0.63 -7.26; Ta 1.74 -2.81 7.05; Ta -3.31 0.11 7.05; Cu -2.89 -0.63 -7.26; Cu 0.91 -2.82 -7.26; Ta 1.74 3.03 7.05; Cu -1.63 -2.81 -7.26; Ta 6.80 0.11 4.16; Cu 3.43 1.56 -7.27; Cu -0.37 3.75 -7.27; Ta 4.27 -1.35 7.05; Ta 4.27 1.57 7.05; N 0.05 0.11 8.47; Cu -4.15 1.56 -7.27; Cu 4.69 -0.63 -7.27; N 0.06 -2.81 8.47; N -2.47 -1.34 8.47; N 2.58 -1.35 8.47; N -2.47 1.57 8.47; N 2.59 1.57 8.47; N 0.05 3.03 8.47; Cu -5.42 -0.63 -7.27; Cu 0.89 0.10 -9.32; Cu -1.63 0.10 -9.33; Cu -0.36 -2.09 -9.32; Cu -0.36 2.30 -9.33; Ta 6.80 0.11 7.05; Cu 2.17 -2.08 -9.32; N -5.00 0.10 8.47; Cu 2.17 2.29 -9.33; N 5.11 0.10 8.47; Cu 3.43 0.10 -9.33; Cu -2.89 -2.08 -9.32; Cu -2.89 2.28 -9.33; Ta -0.80 -1.37 9.94; Ta 1.73 0.13 9.94; Ta -0.76 1.57 9.94; Cu -4.16 0.10 -9.33; Ta 1.77 -2.81 9.94; Ta -3.33 0.13 9.94; Ta 1.73 3.01 9.94; Ta 4.26 -1.37 9.94; Ta 4.30 1.57 9.94; Cu 5.95 0.10 -9.32; Cu -0.38 0.87 -11.39; Cu -6.68 0.11 -9.33; Cu 0.90 -1.35 -11.40; Cu -1.59 -1.36 -11.39; Cu 2.14 0.80 -11.39; Cu -2.92 0.80 -11.39; Cu 0.94 3.02 -11.39; Cu -1.63 3.03 -11.40; Cu -0.39 -3.57 -11.39; Cu 3.47 -1.36 -11.39; Ta 6.79 0.13 9.94; Cu -4.16 -1.35 -11.40; Cu -0.27 -0.47 12.26; Cu 4.68 0.88 -11.39; Cu 0.90 1.57 12.22; Cu 2.25 -0.77 12.26; Cu -1.80 1.57 12.26; Cu 0.73 -2.81 12.26; Cu -2.81 -0.77 12.26; Cu -1.63 -2.81 12.22; Cu -5.43 0.87 -11.39; Cu 3.26 1.57 12.26; Cu -0.28 3.61 12.26; Cu -4.16 1.57 12.22; Cu 4.78 -0.47 12.26; Cu -5.33 -0.47 12.26"}, "run_times": ["relaxations with the learned potential PET-MAD, which propose the guest's sites, 4 runs (108 to 147 atoms): 140 to 379 s each on 16 vCPUs (AMD EPYC, AMD EPYC 9755, Intel Xeon).", "r²SCAN relaxation, 5 runs (108 to 109 atoms): 110 to 409 s each on 8 vCPUs (AMD EPYC).", "r²SCAN single point, with a search for lower electronic states, in the DFT code, 12 runs (108 to 148 atoms): 37 to 225 s each on one H100.", "r²SCAN single point, with a search for lower electronic states, in the DFT code (109 atoms): 39 s on one H200.", "PBEsol stresses of the perfect crystal, for its lattice, in the DFT code (1 atoms): 4 s on 16 vCPUs (AMD EPYC).", "PBEsol single point, with a search for lower electronic states, in the DFT code, 8 runs (108 to 148 atoms): 25 to 89 s each on one H100.", "RPBE stresses of the perfect crystal, for its lattice, in the DFT code (1 atoms): 5 s on 16 vCPUs (AMD EPYC).", "RPBE single point, with a search for lower electronic states, in the DFT code, 8 runs (108 to 148 atoms): 25 to 103 s each on one H100.", "r²SCAN relaxation, 10 runs (147 to 148 atoms): 389 to 3,815 s each on 16 vCPUs (AMD EPYC, Intel Xeon).", "r²SCAN single point, with a search for lower electronic states, in the DFT code (147 atoms): 2,518 s on 16 vCPUs (Intel Xeon).", "r²SCAN relaxation, 11 runs (147 to 148 atoms): 19 to 43 s each on one H100."]}